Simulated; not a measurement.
{"formula": "Zn2P2S6", "space_group": "C2/m", "property": "orbital make-up of the electronic states", "method": {"name": "r²SCAN+rVV10, with Löwdin's projections of the states", "program": "our DFT code", "known_error": "In our tests on 61 crystals, our DFT code and VASP agreed within 0.05 eV on a centre and 1 point on a share nine times in ten, but another choice of orbitals often changes a share by 10 to 60% of itself, and typically moves a centre by 0.1 eV, or by 0.3 for an early metal's d and 0.7 for a metal's p."}, "notes": ["Our DFT code projects the states on free atoms' orbitals, made orthogonal by Löwdin's method, and our own script averages over energy, so counts and shares are approximate.", "A shell's centre is the mean energy of the middle 80% of its filled states, over all its element's atoms, and its marks are the means around their 10% and 90% points. Its count includes its share of the bonds, so a formally empty shell has one too.", "In our tests against measurement (in arXiv:1505.05245 and arXiv:2007.11150), r²SCAN put the d states of Zn and Cd 1.6 to 3.2 eV too high.", "Energies are from the valence-band top, and states are counted down to −17 eV. A shell may have gaps between its marks, so its centre is a mean and needn't be a level. Weight in a distant band can pull a mark far out, and the centre too.", "The shares of the highest filled and the lowest empty state are means over any states that are degenerate with them. Those within 0.3 eV can differ, since a flatter band nearby can outweigh that state.", "The remaining notes are on the crystal's structure and ground state.", "The gap in r²SCAN+rVV10 is typically 20 to 30% too narrow, by our tests."], "caution": "Some of these results are doubtful; see the notes after them.", "structure": {"cell": {"a": 5.945, "b": 10.297, "c": 6.757, "beta": 106.93}, "sites": [["Zn", "4g", 0, 0.1674, 0], ["P", "4i", 0.4434, 0, 0.8303], ["S", "4i", 0.2505, 0, 0.2462], ["S", "8j", 0.2474, 0.3345, 0.2474]], "relaxed_in": "r²SCAN+rVV10", "starting_structure": "a calculated one from the Materials Project"}, "values": {"filled_shells": {"Zn 3d": {"electrons_per_atom": 10.0, "centre_eV": -6.35, "lower_mark_eV": -6.6, "upper_mark_eV": -5.7}, "P 3p": {"electrons_per_atom": 2.9, "centre_eV": null, "lower_mark_eV": null, "upper_mark_eV": -2.6}, "S 3p": {"electrons_per_atom": 4.7, "centre_eV": -2.84, "lower_mark_eV": -6.6, "upper_mark_eV": -0.7}}, "shares_within_0.3_eV_of_the_valence_band_top_percent": {"S 3p": 95, "Zn 3d": 4, "the rest": 1}, "shares_within_0.3_eV_of_the_conduction_band_bottom_percent": {"S 3p": 21, "P 3p": 9, "the rest": 70}, "shares_of_the_highest_filled_state_percent": {"S 3p": 96, "Zn 3d": 3, "the rest": 1}, "shares_of_the_lowest_empty_state_percent": {"S 3p": 15, "P 3p": 8, "the rest": 77}}, "ground_state": {"method": "r²SCAN+rVV10", "program": "our DFT code", "energy_above_hull_meV_per_atom": 0, "magnetic_order": "none"}, "notes_on_the_results": {"notes": ["Part of P 3p lies far down, among the s bands, which pull its lower mark down to −13.5 eV, and can pull its centre too, which comes out at −7.50 eV, so neither is given as a value.", "The rest of the states lies in shells that aren't named, such as most elements' outer s, or in no orbital, as between the atoms. At the conduction-band bottom it is so large that the named shells are a poor description. Most metals' empty p shells aren't projected on, so their neighbours' counts and shares take in part of that weight."]}, "run_times": {"this_property": ["Our DFT code, r²SCAN+rVV10 single point with density of states (10 atoms, 100 k-points, 1,089-point k-mesh for the density of states): 16 s on 16 vCPUs (Intel Xeon)."]}}